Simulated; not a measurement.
{"formula": "TiRuRhAl", "space_group": "F-43m", "property": "effective masses", "method": {"name": "r²SCAN without spin–orbit coupling or phonons, as the bare bands' conductivity masses, averaged over each edge's carriers at 300 K", "program": "The DFT code and BoltzTraP2 26.3.1", "known_error": "Our tests don't cover masses that fail their checks, or that are from a gap under 0.1 eV."}, "notes": ["Carrier masses, by BoltzTraP2 on the DFT code's bands in r²SCAN without spin–orbit coupling, whose gap is 0.08 eV. They are averaged over the carriers in all of a band edge's valleys at 300 K, with one relaxation time. Below, k is in the reciprocal axes of the conventional cell. The figures in these notes are only a guide, and aren't given as values.", "The remaining notes are on the crystal's structure and ground state.", "In an intermetallic compound, boride, carbide or silicide of a transition metal, the gap in r²SCAN can be too wide as well as too narrow."], "caution": "Some of these results are doubtful; see the notes after them.", "values": {"electron_mass_mₑ": null, "hole_mass_mₑ": null}, "structure": {"cell": {"a": 6.048}, "sites": [["Ti", "4a", 0, 0, 0], ["Ru", "4c", 0.25, 0.25, 0.25], ["Rh", "4d", 0.75, 0.75, 0.75], ["Al", "4b", 0.5, 0.5, 0.5]], "relaxed_in": "r²SCAN", "starting_structure": "a calculated one from the Alexandria database"}, "ground_state": {"method": "r²SCAN", "program": "dft", "energy_above_hull_meV_per_atom": 0, "magnetic_order": "none"}, "notes_on_the_results": {"notes": ["Electrons, whose edge lies at a point near k = (0.62, 0, 0): 0.35 mₑ in all directions. Their density-of-states mass, with all bands and valleys, is 2.88 mₑ. At the edge's own wavevector, the next band lies 0.86 eV higher. Among the states within 0.1 eV of the edge, that vertical distance falls to zero.", "Holes, whose edge lies at Γ: 0.21 mₑ in all directions. Their density-of-states mass, with all bands and valleys, is 0.60 mₑ. Three bands meet at the edge.", "With a gap under 0.1 eV the masses are unsure, since a slight error in the levels could close it, or change a light mass greatly."]}, "run_times": {"this_property": ["r²SCAN single point with band energies, 7 runs (4 atoms, 9×9×9 k-mesh): from 6 s (bands at 104 k-points) to 12 s (bands at 320 k-points) on 4 vCPUs (AMD EPYC), summing to 62 s.", "BoltzTraP2, band interpolation and Boltzmann transport (4 atoms, 5 bands, 580 irreducible k-points): 42 s on 4 vCPUs (AMD EPYC).", "Together these used 6.9 vCPU-minutes."]}}